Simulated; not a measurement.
{"formula": "SrNiGa4", "space_group": "Cmcm", "property": "Bader charges", "method": {"name": "r²SCAN, with Bader's analysis of the density", "program": "our DFT code", "known_error": "In our tests on over 100 crystals, our DFT code's and VASP's mean charges of an element differed by 0.01 e in the median, and by about 0.3 e at most, in perchlorates, where our DFT code's match a calculation with all the electrons."}, "notes": ["Sites are numbered by element in the order of the structure's list, and are given only where an element's atoms differ by 0.05 e or more.", "A Bader charge is not an oxidation state: in a salt it's usually smaller, and in an alloy it also counts how the atoms share the space.", "Our own script averages the atoms' charges, and gives any maximum of the density on a bond between two like atoms of a non-metal or metalloid to those atoms.", "Electrons between the atoms, as in an electride, count as an atom's unless the density has a maximum there."], "structure": {"cell": {"a": 4.163, "b": 16.002, "c": 6.632}, "sites": [["Sr", "4c", 0, 0.3825, 0.25], ["Ni", "4c", 0, 0.7229, 0.25], ["Ga", "4a", 0, 0, 0], ["Ga", "4c", 0, 0.5767, 0.25], ["Ga", "8f", 0, 0.1926, 0.0553]], "relaxed_in": "r²SCAN", "starting_structure": "a calculated one from the Alexandria database"}, "values": {"mean_charges_e": {"Sr": 1.28, "Ni": -0.68, "Ga": -0.15}, "charges_of_unlike_sites_e": {"Ga1": -0.39, "Ga2": -0.12, "Ga3": -0.05}, "mean_basin_volumes_Å3": {"Sr": 17.5, "Ni": 15.3, "Ga": 19.4}}, "ground_state": {"method": "r²SCAN", "program": "our DFT code", "energy_above_hull_meV_per_atom": 99, "magnetic_order": "none"}, "run_times": {"this_property": ["Our DFT code, r²SCAN single point with Bader charges (12 atoms, 384 k-points): 60 s on 4 vCPUs (AMD EPYC)."]}}